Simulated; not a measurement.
{"formula": "PaSbS4", "space_group": "C2/m", "property": "effective masses", "method": {"name": "r²SCAN+rVV10 without spin–orbit coupling or phonons, as the bare bands' conductivity masses, averaged over each edge's carriers at 300 K", "program": "The DFT code and BoltzTraP2 26.3.1"}, "notes": ["The layers lie in the bc plane.", "A carrier's mass is the harmonic mean over directions.", "The distance to the next band is the least at one k-point, among the states within 0.1 eV of the edge.", "In reality an actinide's 5f bands are much changed by spin–orbit coupling and by correlation, which are left out, so the figures for any edge that is made of them are only a rough guide.", "Coordinates of k are in the reciprocal axes of the conventional cell.", "The remaining notes are on the crystal's structure and ground state.", "Few compounds of Pa have been made, so a missing competing phase is likelier than usual.", "Without spin–orbit coupling, a narrow gap in r²SCAN+rVV10 of a compound of Sb, Te, Hg or Tl can be too wide as well as too narrow.", "With spin–orbit coupling a gap in r²SCAN+rVV10 is usually too narrow, so it needn't be nearer the real one than the gap without."], "caution": "Some of these results are doubtful; see the notes after them.", "values": {"electron_mass_mₑ": 3.1, "electron_masses_by_direction_mₑ": {"along c": 2.0, "along b": 2.3, "normal to the bc plane": 37}, "electron_mass_within_layers_mₑ": 2.1, "electron_density_of_states_mass_mₑ": 7.2, "effective_density_of_conduction_states_at_300_K_per_cm3": 4.8e+20, "conduction_bottom_at": "near k = (0.07, 0.44, −0.5)", "distance_to_the_next_conduction_band_eV": 0.13, "hole_mass_mₑ": 0.73, "hole_masses_by_direction_mₑ": {"at 12° from c": 0.38, "along b": 0.97, "at 12° from the normal to the bc plane": 2.2}, "hole_mass_within_layers_mₑ": 0.56, "hole_density_of_states_mass_mₑ": 1.7, "effective_density_of_valence_states_at_300_K_per_cm3": 5.7e+19, "valence_top_at": "near k = (0, 0.33, 0)", "distance_to_the_next_valence_band_eV": 0.99}, "structure": {"cell": {"a": 13.418, "b": 4.006, "c": 6.883, "beta": 120.74}, "sites": [["Pa", "2a", 0, 0, 0], ["Sb", "2d", 0, 0.5, 0.5], ["S", "4i", 0.1211, 0, 0.8015], ["S", "4i", 0.3785, 0, 0.7197]], "relaxed_in": "r²SCAN+rVV10", "starting_structure": "a calculated one from the Alexandria database"}, "ground_state": {"method": "r²SCAN+rVV10", "program": "dft", "energy_above_hull_meV_per_atom": 57, "magnetic_order": "none"}, "notes_on_the_results": {"on_the_method": {"known_error": "We have no test on bands as narrow as its electrons', whose masses depend strongly on the functional, and whose real carriers often hop as small polarons."}}, "run_times": {"this_property": ["r²SCAN+rVV10 single point with band energies, 2 runs (6 atoms, 60 k-points): 7 s (bands at 2 k-points) and 10 s (bands at 95 k-points) on 4 vCPUs (Intel Xeon).", "r²SCAN+rVV10 single point with band energies, 4 runs (6 atoms, 60 k-points): from 7 s (bands at 304 k-points) to 8 s (bands at 320 k-points) on 16 vCPUs (AMD EPYC), summing to 29 s.", "BoltzTraP2, band interpolation and Boltzmann transport (6 atoms, 5 bands, 621 irreducible k-points): 8 s on 4 vCPUs (AMD EPYC).", "Together these used 9.4 vCPU-minutes."]}}